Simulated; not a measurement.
{"formula": "YScAu2Sn2", "space_group": "Pm", "property": "electric field gradients and quadrupole couplings", "method": {"name": "r²SCAN", "program": "dft", "known_error": "These runs use's own PAW data, which differ from the ground state's."}, "notes": ["The gradients are for atoms at rest. Vzz is the tensor's principal value of largest size. A coupling is the size of eQVzz/h, for the isotope's tabulated quadrupole moment Q (Stone, IAEA, INDC(NDS)-0833, 2021). A site's number counts its element's sites in the structure's order.", "Spin–orbit coupling is left out, which can move the gradients at and beside Au and Sn. In our tests it moved some heavy elements' by next to nothing, and Bi's in Bi₂Se₃ by over half.", "The remaining notes are on the crystal's structure and ground state.", "In an intermetallic compound, boride, carbide or silicide of a transition metal, the gap in r²SCAN can be too wide as well as too narrow.", "With spin–orbit coupling a gap in r²SCAN is usually too narrow, so it needn't be nearer the real one than the gap without."], "caution": "Some of these results are doubtful; see the notes after them.", "structure": {"cell": {"a": 9.316, "b": 4.655, "c": 13.965, "beta": 109.42}, "sites": [["Y", "1a", 0, 0, 0], ["Y", "1a", 0.2497, 0, 0.4976], ["Y", "1a", 0.5022, 0, 0.9997], ["Y", "1b", 0.1238, 0.5, 0.7467], ["Sc", "1a", 0.7481, 0, 0.4965], ["Sc", "1b", 0.376, 0.5, 0.2495], ["Sc", "1b", 0.6262, 0.5, 0.747], ["Sc", "1b", 0.8754, 0.5, 0.2502], ["Au", "1a", 0.1871, 0, 0.8736], ["Au", "1a", 0.4412, 0, 0.3702], ["Au", "1a", 0.6862, 0, 0.8673], ["Au", "1a", 0.9305, 0, 0.3711], ["Au", "1b", 0.0658, 0.5, 0.132], ["Au", "1b", 0.3221, 0.5, 0.6254], ["Au", "1b", 0.5677, 0.5, 0.1312], ["Au", "1b", 0.8043, 0.5, 0.6183], ["Sn", "1a", 0.126, 0, 0.2513], ["Sn", "1a", 0.3791, 0, 0.7483], ["Sn", "1a", 0.6263, 0, 0.2504], ["Sn", "1a", 0.8691, 0, 0.7431], ["Sn", "1b", 0.2525, 0.5, 0.0034], ["Sn", "1b", 0.5018, 0.5, 0.4947], ["Sn", "1b", 0.7509, 0.5, 0.9988], ["Sn", "1b", 0.9946, 0.5, 0.4959]], "relaxed_in": "r²SCAN", "starting_structure": "a calculated one from the Open Quantum Materials Database"}, "values": {"sites": {"Y1": {"Vzz_1e21_V_per_m2": -0.25, "asymmetry": 0.66}, "Y2": {"Vzz_1e21_V_per_m2": -0.98, "asymmetry": 0.33}, "Y3": {"Vzz_1e21_V_per_m2": -0.35, "asymmetry": 0.37}, "Y4": {"Vzz_1e21_V_per_m2": 0.39, "asymmetry": 0.41}, "Sc1": {"Vzz_1e21_V_per_m2": -0.173, "asymmetry": 0.3, "isotope": "45Sc", "quadrupole_coupling_size_MHz": 0.922, "highest_NQR_line_MHz": 0.196}, "Sc2": {"Vzz_1e21_V_per_m2": -0.08, "asymmetry": 0.43, "isotope": "45Sc", "quadrupole_coupling_size_MHz": 0.427, "highest_NQR_line_MHz": 0.09}, "Sc3": {"Vzz_1e21_V_per_m2": 0.4, "asymmetry": 0.15, "isotope": "45Sc", "quadrupole_coupling_size_MHz": 2.15, "highest_NQR_line_MHz": 0.459}, "Sc4": {"Vzz_1e21_V_per_m2": -0.23, "asymmetry": 0.91, "isotope": "45Sc", "quadrupole_coupling_size_MHz": 1.21, "highest_NQR_line_MHz": 0.236}, "Au1": {"Vzz_1e21_V_per_m2": -0.76, "asymmetry": 0.2, "Vzz_axis": "along its bonds to Sn and Y", "isotope": "197Au", "quadrupole_coupling_size_MHz": 10.0, "highest_NQR_line_MHz": 5.04}, "Au2": {"Vzz_1e21_V_per_m2": -3.55, "asymmetry": 0.09, "Vzz_axis": "along its bonds to Sn and Y", "isotope": "197Au", "quadrupole_coupling_size_MHz": 47.0, "highest_NQR_line_MHz": 23.5}, "Au3": {"Vzz_1e21_V_per_m2": -5.36, "asymmetry": 0.93, "Vzz_axis": "along a", "isotope": "197Au", "quadrupole_coupling_size_MHz": 70.8, "highest_NQR_line_MHz": 40.2}, "Au4": {"Vzz_1e21_V_per_m2": -3.87, "asymmetry": 0.12, "Vzz_axis": "along its bonds to Sn and Y", "isotope": "197Au", "quadrupole_coupling_size_MHz": 51.2, "highest_NQR_line_MHz": 25.7}, "Au5": {"Vzz_1e21_V_per_m2": -5.65, "asymmetry": 0.77, "Vzz_axis": "along b", "isotope": "197Au", "quadrupole_coupling_size_MHz": 74.7, "highest_NQR_line_MHz": 40.9}, "Au6": {"Vzz_1e21_V_per_m2": 6.62, "asymmetry": 0.19, "Vzz_axis": "along its bonds to Sc and Sn", "isotope": "197Au", "quadrupole_coupling_size_MHz": 87.6, "highest_NQR_line_MHz": 44.0}, "Au7": {"Vzz_1e21_V_per_m2": -5.86, "asymmetry": 0.8, "Vzz_axis": "along b", "isotope": "197Au", "quadrupole_coupling_size_MHz": 77.4, "highest_NQR_line_MHz": 42.6}, "Au8": {"Vzz_1e21_V_per_m2": -3.31, "asymmetry": 0.13, "Vzz_axis": "along its bonds to Sn and Y", "isotope": "197Au", "quadrupole_coupling_size_MHz": 43.7, "highest_NQR_line_MHz": 21.9}, "Sn1": {"Vzz_1e21_V_per_m2": -4.43, "asymmetry": 0.4}, "Sn2": {"Vzz_1e21_V_per_m2": -2.9, "asymmetry": 0.32}, "Sn3": {"Vzz_1e21_V_per_m2": -2.29, "asymmetry": 0.99}, "Sn4": {"Vzz_1e21_V_per_m2": 2.34, "asymmetry": 0.34}, "Sn5": {"Vzz_1e21_V_per_m2": 2.34, "asymmetry": 0.33}, "Sn6": {"Vzz_1e21_V_per_m2": 2.45, "asymmetry": 0.89}, "Sn7": {"Vzz_1e21_V_per_m2": 4.75, "asymmetry": 0.05}, "Sn8": {"Vzz_1e21_V_per_m2": 2.82, "asymmetry": 0.3}}}, "ground_state": {"method": "r²SCAN", "program": "dft", "energy_above_hull_meV_per_atom": 10, "magnetic_order": "none"}, "notes_on_the_results": {"notes": ["By Löwdin's projections in the DFT code, Au5's d orbitals hold 9.54 electrons, and dxy + dx²−y² − (dxz + dyz)/2 − dz² is 0.00, with z along the axis of Vzz; Au6's d orbitals hold 9.53 electrons, and dxy + dx²−y² − (dxz + dyz)/2 − dz² is 0.00, with z along the axis of Vzz; Au7's d orbitals hold 9.53 electrons, and dxy + dx²−y² − (dxz + dyz)/2 − dz² is 0.00, with z along the axis of Vzz. These counts move charge from anions to cations, so they compare only between sites with like neighbours, and to about 0.03 electron. A positive imbalance makes Vzz more positive, but uneven p orbitals, which aren't counted, often outweigh it.", "The gradient at Au1, Au2, Au3, Au4, Au5, Au6, Au7 and Au8 is less sure than the known error says. Those of linear gold(I) were 11 to 38% too small, and those of square-planar gold(III) up to 1.9 mm/s off, most of all where the measured one is near zero.", "Where the asymmetry is near 1, Vzz's sign and axis say little."]}, "run_times": {"this_property": ["r²SCAN single point with electric field gradients (24 atoms, 80 k-points): 2.5 min on 4 vCPUs (Intel Xeon).", "r²SCAN single point (24 atoms, 80 k-points): 84 s on 16 vCPUs (Intel Xeon).", "Together these used 32 vCPU-minutes."]}}